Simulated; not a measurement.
{"formula": "NiRhZn", "space_group": "P-3m1", "property": "orbital make-up of the electronic states", "method": {"name": "r²SCAN, with Löwdin's projections of the states", "program": "our DFT code", "known_error": "In our tests on 61 crystals, our DFT code and VASP agreed within 0.05 eV on a centre and 1 point on a share nine times in ten, but another choice of orbitals often changes a share by 10 to 60% of itself, and typically moves a centre by 0.1 eV, or by 0.3 for an early metal's d and 0.7 for a metal's p."}, "notes": ["Our DFT code projects the states on free atoms' orbitals, made orthogonal by Löwdin's method, and our own script averages over energy, so counts and shares are approximate.", "A shell's centre is the mean energy of the middle 80% of its filled states, over all its element's atoms, and its marks are the means around their 10% and 90% points. Its count includes its share of the bonds, so a formally empty shell has one too.", "In our tests against measurement (in arXiv:1505.05245 and arXiv:2007.11150), r²SCAN put the d states of Zn and Cd 1.6 to 3.2 eV too high.", "Energies are from the Fermi level, and states are counted down to −12 eV, or −17 for Zn 3d. A shell may have gaps between its marks, so its centre is a mean and needn't be a level. Weight in a distant band can pull a mark far out, and the centre too.", "Densities of states are of both spins, and are converged to about 5%, except beside narrow peaks and in dips. Those at the Fermi level are averaged over about 0.1 eV, so beside a steep edge they take in its tail.", "The rest of the states lies in shells that aren't named, such as most elements' outer s, or in no orbital, as between the atoms. Most metals' empty p shells aren't projected on, so their neighbours' counts and shares take in part of that weight.", "The remaining notes are on the crystal's structure and ground state.", "r²SCAN can give a metal moments that are too large, or that the real one lacks, and can choose the wrong order."], "structure": {"cell": {"a": 4.141, "c": 5.057}, "sites": [["Ni", "1a", 0, 0, 0], ["Ni", "1b", 0, 0, 0.5], ["Rh", "2d", "1/3", "2/3", 0.1643], ["Zn", "2d", "1/3", "2/3", 0.6614]], "relaxed_in": "r²SCAN", "starting_structure": "a calculated one from the Alexandria database"}, "values": {"filled_shells": {"Ni 3d": {"electrons_per_atom": 8.8, "centre_eV": -1.95, "lower_mark_eV": -3.9, "upper_mark_eV": -0.7}, "Rh 4d": {"electrons_per_atom": 8.6, "centre_eV": -2.47, "lower_mark_eV": -5.1, "upper_mark_eV": -0.7}, "Zn 3d": {"electrons_per_atom": 10.0, "centre_eV": -7.02, "lower_mark_eV": -7.3, "upper_mark_eV": -6.1}}, "states_at_the_fermi_level_per_eV_per_atom": 0.41, "mean_states_per_eV_per_atom_in_ranges_from_the_fermi_level": {"−1.5 to 0 eV": 1.51, "−0.3 to 0 eV": 0.43, "0 to 0.3 eV": 0.45, "0 to 1.5 eV": 0.44}, "shares_at_the_fermi_level_percent": {"Ni 3d": 45, "Rh 4d": 39, "Zn 3d": 1, "the rest": 15}, "states_at_the_fermi_level_per_eV_per_atom_of_its_element": {"Ni 3d": 0.56, "Rh 4d": 0.48, "Zn 3d": 0.015}}, "ground_state": {"method": "r²SCAN", "program": "our DFT code", "energy_above_hull_meV_per_atom": 72, "magnetic_order": "ferromagnetic"}, "notes_on_the_results": {"notes": ["Within 1.5 eV of the Fermi level the density of states, per eV and atom and averaged over about 0.1 eV, is highest (2.17) at the lower end of that range. Within 1.5 eV of the Fermi level it is lowest (0.28) at +1.20 eV."]}, "run_times": {"this_property": ["Our DFT code, r²SCAN single point with density of states (6 atoms, 700 k-points, 4,212-point k-mesh for the density of states, spin-polarised): 18 s on 16 vCPUs (AMD EPYC)."]}}